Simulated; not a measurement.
{"formula": "YScSe3", "space_group": "C2/m", "property": "point defect", "of": {"defect": "Tm on Y's site"}, "method": {"name": "HSE06 supercell at one k-point, with the atoms held where r²SCAN+rVV10 left them after a search in PBEsol, and corrected for its size, with the 4f electrons of Tm held in the core, as many as Tm³⁺ has", "program": "VASP 6.6.1, with our DFT code for the band gap and the permittivities, and pydefect 0.10.1 for the correction", "known_error": "This sort of defect wasn't checked systematically, but donors' levels deeper than 0.1 eV were 0.3 eV from measured ones on average, and anion vacancies' 0.5 eV; any level at which the 4f shell of Tm gains or loses an electron is missing, and so is any charge that needs one."}, "notes": ["Charges from +2 to −2 were calculated, in a supercell of 50 atoms whose images lie 11.0 Å apart. There, at one mean-value k-point, away from Γ, VASP relaxed 16 defect structures with PBEsol, and then, with r²SCAN+rVV10, the best at each charge that the defect held. A relaxation stops, often at its first step in the second functional, once it is predicted to gain under 4 meV more in the first or 8 meV in the second, and that gain is counted. One that runs out of steps may have up to 50 meV left. The size correction (after Kumagai and Oba) uses a static permittivity of 18 to 26 by axis.", "VASP then ran HSE06 on one of the defect's structures and on the perfect cell, with the atoms held. Those are the states that were stable in r²SCAN or might become so, and the hybrid hasn't tested any other charge. The valence-band top is the perfect cell's highest level, moved by r²SCAN's step from its k-point to the true top, and the gap of 1.4 eV is HSE06's by our DFT code.", "The 4f electrons of Tm are held in the core, so any band edge, level or trapping that they would bring is left out.", "An electron that might trap itself beside it wasn't sought. Only the nearest neighbours are listed, so longer bonds may be left out."], "caution": "The crystal's structure or ground state is in some doubt; see the notes after the results.", "values": {"host_band_gap_eV": 1.44, "stable_charges": [0], "transition_levels": []}, "structure": {"cell": {"a": 6.822, "b": 12.063, "c": 6.68, "beta": 109.79}, "sites": [["Y", "4g", 0, 0.3318, 0], ["Sc", "2a", 0, 0, 0], ["Sc", "2d", 0, 0.5, 0.5], ["Se", "4i", 0.25, 0, 0.743], ["Se", "8j", 0.244, 0.156, 0.2535]], "relaxed_in": "r²SCAN+rVV10", "starting_structure": "a calculated one from the Alexandria database"}, "ground_state": {"method": "r²SCAN+rVV10", "program": "our DFT code", "energy_above_hull_meV_per_atom": 25, "magnetic_order": "none"}, "notes_on_the_results": {"notes": ["The defect is neutral at every Fermi level, with no level found in the gap. No positive state was found to be stable in the gap. No negative state was found to be stable in the gap.", "Counting from the valence-band top, the study from r²SCAN+rVV10's energies, in the same gap, has no level in the gap.", "At a charge of 0, it has 6 Se at 2.79 to 2.85 Å, where Y had 6 Se at 2.82 to 2.87 Å.", "The remaining notes are on the crystal's structure and ground state.", "At its size, the gap in r²SCAN+rVV10 is typically 20 to 40% too narrow, by our tests, and can be under half the real one."]}, "run_times": {"this_property": ["Our DFT code, r²SCAN single point, 2 runs (10 atoms): 8 s (36 k-points) and 21 s (180 k-points) on 4 vCPUs (AMD EPYC).", "Our DFT code, r²SCAN single point with band energies, 3 runs (10 atoms): from 12 s (80 k-points, bands at 4 k-points) to 25 s (36 k-points, bands at 68 k-points) on 4 vCPUs (AMD EPYC), summing to 50 s.", "Our DFT code, HSE06 single point (10 atoms, 4×4×4 k-mesh): 78 s on 16 vCPUs (AMD EPYC).", "Our DFT code, r²SCAN DFPT Γ-point phonons, permittivity and Born charges with their ground state (10 atoms, 4×4×4 k-mesh, further k-points of its own for the field's response): 65 s on 16 vCPUs (AMD EPYC).", "pydefect, finite-size charge corrections, 15 runs: 2 to 4 s each on 4 vCPUs (Intel Xeon), summing to 39 s.", "Its runs, timed or not, include those on the perfect crystal, and the semilocal search for the defect's structures."]}}